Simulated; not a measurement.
{"formula": "CoPuO4(OH)2", "space_group": "P-1", "property": "magnetic ground state among collinear orders", "method": {"name": "r²SCAN+U (U = 2.3 eV on Co)", "program": "dft", "known_error": "On oxides and halides with a U in our tests, it told rightly whether a magnet has a net moment or is an antiferromagnet in 158 of 184, missed measured ordered moments by 0.3 μB on average, and gave an order to 10 of 11 that really have none."}, "notes": ["The moments are spins alone, and a site's is that within a sphere whose radius is about 0.4 of its atom's shortest bond.", "A label such as O1 counts that element's sites, in the structure's order.", "The values with spin–orbit coupling rest on a further run, with no atom moved and the spins started along c. All the others leave it out. A small change in an actinide's spin doesn't show that the coupling matters little.", "A partly filled 5f shell has several states in r²SCAN, and a calculation can end in one that is up to 0.1 eV per atom above the lowest, with another gap and another ranking of the magnetic orders.", "The moments on plutonium are the spins alone, without the orbital moment, which opposes the spin and is usually as large or larger. The real moments on plutonium, and their order, may be quite different, or they may vanish.", "r²SCAN puts the filled 5f levels of plutonium too high and the empty ones too low, so the real gap may be much wider than r²SCAN's, as it was by 1.5 to 2 eV in our tests of three dioxides.", "With spin–orbit coupling a gap in r²SCAN+U is usually too narrow, so it needn't be nearer the real one than the gap without."], "caution": "Some of these results are doubtful; see the notes after them.", "values": {"magnetic_order": "ferromagnetic", "kind_of_order_is_decided_in_this_method": false, "net_moment_μB_per_formula_unit": 5.0, "magnetisation_T": 0.56, "site_moments_μB": {"Co": 2.95, "Pu": 1.16, "O1": 0.07}, "with_spin_orbit": {"sizes_of_spin_moments_μB": {"Co": 2.95, "Pu": 1.1}, "net_spin_moment_μB_per_formula_unit": 4.95}, "without_it_on_the_same_k_points": {"sizes_of_spin_moments_μB": {"Co": 2.95, "Pu": 1.16}, "net_spin_moment_μB_per_formula_unit": 5.0}, "list_of_orders": [{"order": "parallel spins", "energy_meV_per_magnetic_atom": 0}, {"order": "spins opposed in none of the Co–Pu pairs at 3.68 Å, all at 3.94 Å and none of the Co–Co pairs at 4.92 Å", "energy_meV_per_magnetic_atom": 2.9}, {"order": "spins opposed in half of the Co–Pu pairs at 3.68 Å, none at 3.94 Å and all of the Co–Co pairs at 4.92 Å", "energy_meV_per_magnetic_atom": 18.0}]}, "structure": {"cell": {"a": 4.918, "b": 4.992, "c": 5.471, "alpha": 62.69, "beta": 89.79, "gamma": 64.8}, "sites": [["Co", "1a", 0, 0, 0], ["Pu", "1f", 0.5, 0, 0.5], ["O", "2i", 0.0664, 0.5471, 0.2275], ["O", "2i", 0.2621, 0.8555, 0.7429], ["O", "2i", 0.3781, 0.8759, 0.26], ["H", "2i", 0.1208, 0.4726, 0.7833]], "relaxed_in": "r²SCAN+U (U = 2.3 eV on Co)", "starting_structure": "a calculated one from the Alexandria database"}, "ground_state": {"method": "r²SCAN+U", "program": "dft", "energy_above_hull_meV_per_atom": 110}, "notes_on_the_results": {"notes": ["By their coarse meshes of k-points, the list's energies can be several meV off.", "The pairs that O bridges at over 140° are Co–O–Pu at 3.68 Å (141°).", "This is the lowest state found from 23 collinear starts. The list's distances and energies, per Co or Pu atom, are from rougher runs with fewer k-points, on one structure close to the final one. With the two compared states relaxed and with the full k-points, the best other state lies 2.8 meV per Co or Pu atom higher. The list leaves out further states, from +22 up.", "The electrons with a U may settle in several states, and this is the lowest that a search found in this cell."]}}